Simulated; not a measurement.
{"formula": "LaTiPO", "space_group": "P4/nmm", "property": "electric field gradients and quadrupole couplings", "method": {"name": "r²SCAN", "program": "dft", "known_error": "In our tests on 74 crystals, 83 quadrupole couplings of various elements lay typically 10% from the measured ones, and within 25% four times in five, though small ones can be far off."}, "notes": ["The gradients are for atoms at rest. Vzz is the tensor's principal value of largest size. A coupling is the size of eQVzz/h, for the isotope's tabulated quadrupole moment Q (Stone, IAEA, INDC(NDS)-0833, 2021)."], "caution": "Some of these results are doubtful; see the notes after them.", "values": {"sites": {"La": {"Vzz_1e21_V_per_m2": 3.09, "asymmetry": 0.0, "Vzz_axis": "along c", "isotope": "139La", "quadrupole_coupling_size_MHz": 15.4, "highest_NQR_line_MHz": 3.3}, "Ti": {"Vzz_1e21_V_per_m2": 5.91, "asymmetry": 0.0, "isotope": "49Ti", "quadrupole_coupling_size_MHz": 35.3, "highest_NQR_line_MHz": 7.57}, "P": {"Vzz_1e21_V_per_m2": 1.02, "asymmetry": 0.0}, "O": {"Vzz_1e21_V_per_m2": 0.8, "asymmetry": 0.0, "isotope": "17O", "quadrupole_coupling_size_MHz": 0.497, "highest_NQR_line_MHz": 0.149}}}, "structure": {"origin_choice": 2, "cell": {"a": 4.1, "c": 8.984}, "sites": [["La", "2c", 0.25, 0.25, 0.3661], ["Ti", "2a", 0.75, 0.25, 0], ["P", "2c", 0.25, 0.25, 0.8458], ["O", "2b", 0.75, 0.25, 0.5]], "relaxed_in": "r²SCAN", "starting_structure": "a calculated one from the Open Quantum Materials Database"}, "ground_state": {"method": "r²SCAN", "program": "dft", "energy_above_hull_meV_per_atom": 53, "magnetic_order": "none"}, "notes_on_the_results": {"notes": ["At Ti, P and O, a coarser mesh of k-points may change the gradient by up to a quarter, or by 0.04 × 10²¹ V/m² where it is small."]}, "run_times": {"this_property": ["r²SCAN single point with electric field gradients (8 atoms, 2,700 k-points): 14 s on 16 vCPUs (AMD EPYC).", "r²SCAN single point with electric field gradients (8 atoms, 1,210 k-points): 22 s on 4 vCPUs (AMD EPYC).", "Together these used 5.2 vCPU-minutes."]}}